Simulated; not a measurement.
{"formula": "Mg2BiSe", "space_group": "R-3m", "property": "orbital make-up of the electronic states", "method": {"name": "r²SCAN, with Löwdin's projections of the states", "program": "our DFT code", "known_error": "In our tests on 61 crystals, our DFT code and VASP agreed within 0.05 eV on a centre and 1 point on a share nine times in ten, but another choice of orbitals often changes a share by 10 to 60% of itself, and typically moves a centre by 0.1 eV, or by 0.3 for an early metal's d and 0.7 for a metal's p."}, "notes": ["Our DFT code projects the states on free atoms' orbitals, made orthogonal by Löwdin's method, and our own script averages over energy, so counts and shares are approximate.", "A shell's centre is the mean energy of the middle 80% of its filled states, over all its element's atoms, and its marks are the means around their 10% and 90% points. Its count includes its share of the bonds, so a formally empty shell has one too.", "Energies are from the Fermi level, and states are counted down to −17 eV. A shell may have gaps between its marks, so its centre is a mean and needn't be a level. Weight in a distant band can pull a mark far out, and the centre too.", "Densities of states are of both spins, and are converged to about 5%, except beside narrow peaks and in dips. Those at the Fermi level are averaged over about 0.1 eV, so beside a steep edge they take in its tail.", "The rest of the states lies in shells that aren't named, such as most elements' outer s, or in no orbital, as between the atoms. Most metals' empty p shells aren't projected on, so their neighbours' counts and shares take in part of that weight.", "These states are calculated without spin–orbit coupling, which would split Bi 6p and Se 4p."], "structure": {"cell": {"a": 3.893, "c": 21.797}, "sites": [["Mg", "6c", 0, 0, 0.2385], ["Bi", "3a", 0, 0, 0], ["Se", "3b", 0, 0, 0.5]], "relaxed_in": "r²SCAN", "starting_structure": "a calculated one from the Alexandria database"}, "values": {"filled_shells": {"Bi 6s": {"electrons_per_atom": 1.9, "centre_eV": -11.05, "lower_mark_eV": -11.9, "upper_mark_eV": -8.3}, "Bi 6p": {"electrons_per_atom": 4.3, "centre_eV": -2.53, "lower_mark_eV": -5.0, "upper_mark_eV": -0.7}, "Se 4p": {"electrons_per_atom": 5.4, "centre_eV": -4.31, "lower_mark_eV": -6.0, "upper_mark_eV": -2.6}}, "states_at_the_fermi_level_per_eV_per_atom": 0.24, "mean_states_per_eV_per_atom_in_ranges_from_the_fermi_level": {"−1.5 to 0 eV": 0.18, "−0.3 to 0 eV": 0.21, "0 to 0.3 eV": 0.23, "0 to 1.5 eV": 0.22}, "shares_at_the_fermi_level_percent": {"Bi 6p": 86, "Se 4p": 2, "Bi 6s": 1, "the rest": 11}, "states_at_the_fermi_level_per_eV_per_atom_of_its_element": {"Bi 6s": 0.011, "Bi 6p": 0.82, "Se 4p": 0.016}}, "ground_state": {"method": "r²SCAN", "program": "our DFT code", "energy_above_hull_meV_per_atom": 88, "magnetic_order": "none"}, "notes_on_the_results": {"notes": ["Within 1.5 eV of the Fermi level the density of states, per eV and atom and averaged over about 0.1 eV, is highest (0.27) at the lower end of that range. Within 1.5 eV of the Fermi level it is lowest (0.17) at −1.00 eV."]}, "run_times": {"this_property": ["Our DFT code, r²SCAN single point with density of states (4 atoms, 11×11×11 k-mesh, 20×20×20 k-mesh for the density of states): 14 s on 16 vCPUs (AMD EPYC)."]}}